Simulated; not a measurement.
{"formula": "Zr2Rh5Ge", "space_group": "Pbam", "property": "plasma frequency and Fermi velocity", "method": {"name": "r²SCAN", "program": "The DFT code and BoltzTraP2 26.3.1", "known_error": "In our tests on 28 metals, its plasma frequencies missed the measured ones by 13% in the median and were mostly too high, most of all in the magnets Fe and FeSn, at 1.7 and 2.6 times the measured."}, "notes": ["BoltzTraP2 interpolated the bands from 392 irreducible k-points. The sums over the Fermi surface are at 300 K, without spin–orbit coupling. The plasma frequency is Drude's, unscreened. All electrons are taken to have one mean free path λ, which isn't calculated. Correlations that make electrons heavier are left out."], "structure": {"cell": {"a": 5.556, "b": 10.906, "c": 4.028}, "sites": [["Zr", "4g", 0.1839, 0.1402, 0], ["Rh", "2b", 0, 0, 0.5], ["Rh", "4g", 0.1907, 0.3927, 0], ["Rh", "4h", 0.0626, 0.7448, 0.5], ["Ge", "2d", 0, 0.5, 0.5]], "relaxed_in": "r²SCAN", "starting_structure": "a calculated one from the Alexandria database"}, "values": {"plasma_frequency_eV": 2.66, "rms_fermi_velocity_1e5_m_per_s": 2.98, "resistivity_times_mean_free_path_1e-16_ohm_m2": 22.0, "lowest_plasma_frequency_eV": 2.07, "highest_plasma_frequency_eV": 3.15, "resistivity_times_mean_free_path_along_best_axis_1e-16_ohm_m2": 15.3, "resistivity_times_mean_free_path_along_worst_axis_1e-16_ohm_m2": 40.1}, "ground_state": {"method": "r²SCAN", "program": "dft", "energy_above_hull_meV_per_atom": 0, "magnetic_order": "none"}, "notes_on_the_results": {"notes": ["The plasma frequency is 3.15 eV along a, 2.65 along c and 2.07 along b, with a root mean square of 2.66. On their own k-mesh, these sums have 0.47 states per eV and atom at the Fermi level.", "The resistivity times λ is 15.3 × 10⁻¹⁶ Ω m² along a, 21.8 along c and 40.1 along b, with a harmonic mean of 22.0."]}, "run_times": {"this_property": ["r²SCAN single point with band energies, 5 runs (16 atoms, 180 k-points): from 13 s (bands at 64 k-points) to 42 s (bands at 320 k-points) on 16 vCPUs (AMD EPYC), summing to 2.4 min.", "BoltzTraP2, band interpolation and Boltzmann transport, 3 runs (16 atoms, 7 bands): from 3 s (64 irreducible k-points) to 4 s (392 irreducible k-points) on 4 vCPUs (AMD EPYC), summing to 11 s.", "Together these used 39 vCPU-minutes."]}}